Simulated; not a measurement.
{"formula": "Eu4OCl6", "space_group": "P6_3mc", "property": "refractive index and optical absorption", "method": {"name": "r²SCAN+rVV10 by independent particles, moved to HSE06's gap, without excitons, local fields, phonons or spin–orbit coupling", "program": "dft", "known_error": "We have no test on magnets, and in our tests on 54 other crystals with direct gaps over 1.2 eV, it missed the refractive index measured below the gap by 3% on average."}, "notes": ["The onsets share the error of HSE06's gap. In our tests on three rock-salt chalcogenides of divalent europium, HSE06's gap was 1 to 1.5 eV narrower than the measured one, and we have no test on its other compounds.", "The remaining notes are on the crystal's structure and ground state.", "r²SCAN can make the volume of a compound of divalent Eu 5% too small.", "r²SCAN puts europium's filled 4f states too high, so the real gap may be much wider than r²SCAN's.", "r²SCAN+rVV10 can choose the wrong magnetic order, or give one to a crystal that really has none."], "caution": "Some of these results are doubtful; see the notes after them.", "structure": {"cell": {"a": 9.348, "c": 7.056}, "sites": [["Eu", "2b", "1/3", "2/3", 0], ["Eu", "6c", 0.1962, 0.8038, 0.434], ["O", "2b", "1/3", "2/3", 0.329], ["Cl", "6c", 0.1408, 0.8592, 0.0399], ["Cl", "6c", 0.4678, 0.5322, 0.7205]], "relaxed_in": "r²SCAN+rVV10", "starting_structure": "a measured one from the Crystallography Open Database"}, "values": {"refractive_index_at_long_wavelengths": 1.88, "electronic_permittivity": 3.55, "refractive_index_at_589_nm": 1.94, "refractive_index_at_589_nm_by_polarisation": {"across c": 1.93, "along c": 1.96}, "birefringence_at_long_wavelengths": 0.021, "birefringence_at_589_nm": 0.028, "abbe_number": 17, "onset_of_direct_absorption_at_1_per_μm_eV": 3.44, "onset_above_band_gap_eV": 0.18, "onset_of_direct_absorption_at_10_per_μm_eV": 3.63, "direct_absorption_at_589_nm_per_μm": 0, "efficiency_of_an_ideal_solar_cell_0.5_μm_thick_by_direct_absorption_percent": 1.5}, "ground_state": {"method": "r²SCAN+rVV10", "program": "dft", "energy_above_hull_meV_per_atom": 0, "magnetic_order": "ferromagnetic"}, "notes_on_the_results": {"notes": ["Every transition is moved up by 1.97 eV, which makes the least direct gap 3.30 eV, as in HSE06. The band gap in HSE06 is 3.26 eV, and without phonons nothing is absorbed between the two.", "The transition across r²SCAN+rVV10's least direct gap, at Γ, is forbidden or nearly so: its Kane energy 2|p|²/m is under 0.01 eV. No transition at that point up to 3.0 eV higher has a mean Kane energy of 1 eV.", "The polarisations' onsets lie close together: their spread, from where one reaches 1 per μm to where all do, is 0.07 eV.", "Up to 10 eV, the mean ε₂, smoothed, has a peak of 2.5 at 4.0 eV.", "The shift exceeds the gap that it corrects, so the strength of the absorption near the edge is uncertain. Where that absorption is strong, the index is uncertain too, even at long wavelengths. In a magnet one shift for all transitions is crude, and those within an ion's own shell, which colour many such crystals, are missing. r²SCAN+rVV10 misplaces the f levels of Eu, so the transitions from or to them are unreliable."]}, "run_times": {"this_property": ["HSE06 single point with band energies (22 atoms, 3×3×3 k-mesh, bands at 4 k-points, spin-polarised): 2.4 min on 32 vCPUs (AMD EPYC).", "r²SCAN+rVV10 single point with independent-particle optics, 2 runs (22 atoms, 96 k-points, spin-polarised): 2.9 min (1 k-point for the optics, 129 empty bands) and 43 min (194 empty bands) on 16 vCPUs (AMD EPYC).", "Together these used 13 vCPU-hours."]}}